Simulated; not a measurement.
{"formula": "CaZr2Ir3", "space_group": "P4/mmm", "property": "relaxed structure and formation energy", "method": {"name": "r²SCAN", "program": "our DFT code", "known_error": "On alloys and other crystals with few anions or none in our tests, it missed measured formation enthalpies by 0.05 eV per atom and volumes by 1.5% on average. Its competing phases and elements may have used any of our builds. Put on one zero, their energies agreed within 0.13 meV per atom in nine of ten, but about one magnetic run in fifty ended in another state."}, "notes": ["A learned potential took the relaxation's first steps, and DFT finished it. No distortion of lower symmetry was looked for, except any that an order of spins or orbitals brings, so the crystal may be unstable against one.", "The values with spin–orbit coupling rest on a further run, with no atom moved. All the others leave it out. In our tests on six compounds, our DFT code and VASP differed by 0.01 eV per atom on average in the coupling's effect on the formation energy.", "The hull is built from a list of measured and predicted phases of these elements, in the same method. Most of those were relaxed by a learned potential and then loosely by DFT, which in a few left the potential's cell as it was.", "In our tests the cohesive energies of 22 transition metals missed by 0.4 eV per atom on average, and a compound carries its elements' errors in proportion.", "The states at the Fermi level are averaged over about 0.1 eV.", "A label such as Ir1 counts that element's sites, in the structure's order.", "The formation energy is relative to fcc Ca, ω-Zr (lower in r²SCAN than its usual form) and fcc Ir.", "Our list of phases has no other structure of this formula, so none was compared."], "structure": {"cell": {"a": 3.257, "c": 10.62}, "sites": [["Ca", "1a", 0, 0, 0], ["Zr", "2g", 0, 0, 0.337], ["Ir", "1d", 0.5, 0.5, 0.5], ["Ir", "2h", 0.5, 0.5, 0.1995]], "relaxed_in": "r²SCAN", "before_relaxation": {"source": "a calculated one from the Alexandria database", "space_group": "P4/mmm", "cell": {"a": 3.373, "c": 10.067}, "sites": [["Ca", "1a", 0, 0, 0], ["Zr", "2g", 0, 0, 0.3347], ["Ir", "1d", 0.5, 0.5, 0.5], ["Ir", "2h", 0.5, 0.5, 0.197]]}}, "values": {"formation_energy_eV_per_atom": -0.789, "energy_above_hull_meV_per_atom": 18, "cohesive_energy_eV_per_atom": 6.6, "band_gap_eV": 0.0, "states_at_fermi_level_per_eV_per_atom": 0.51, "unenhanced_sommerfeld_coefficient_mJ_per_K2_per_mol_of_atoms": 1.21, "density_g_per_cm3": 11.78, "volume_Å3_per_atom": 18.77, "magnetic_order": "none", "formation_energy_with_spin_orbit_eV_per_atom": -0.77, "band_gap_with_spin_orbit_eV": 0.0, "states_at_fermi_level_with_spin_orbit_per_eV_per_atom": 0.55, "dimensions_of_bonding": 3, "is_polar": false, "nearest_neighbours_Å": {"Zr–Ir": 2.73, "Ca–Ir": 3.13}, "neighbours": {"Ca": "8 Ir at 3.13 Å and 4 Ca at 3.26 Å", "Zr": "8 Ir (4 at 2.73 and 4 at 2.88 Å) and 5 Zr (4 at 3.26 and 1 at 3.46 Å)", "Ir1": "8 Zr at 2.88 Å and 6 Ir (2 at 3.19 and 4 at 3.26 Å)", "Ir2": "4 Zr at 2.73 Å, 4 Ca at 3.13 Å and 5 Ir (1 at 3.19 and 4 at 3.26 Å)"}, "shortest_distances_of_other_pairs_Å": {"Ca–Zr": 3.58}, "lowest_mixture_of_other_formulas": [{"formula": "ZrIr", "space_group": "Cmcm", "share_of_atoms": 0.5, "formation_energy_eV_per_atom": -0.972, "structure_is_from": "the Materials Project"}, {"formula": "Ca2ZrIr3", "space_group": "P6_3/mmc", "share_of_atoms": 0.5, "formation_energy_eV_per_atom": -0.643, "structure_is_by_analogy": true}], "energy_above_that_mixture_meV_per_atom": 18}, "notes_on_the_results": {"notes": ["The relaxed crystal is itself among the listed phases, one from Alexandria.", "No lower state came from starting with parallel or opposed spins. The first, coarse run had moments, which died in the relaxation."]}, "run_times": {"relaxation_and_ground_state": ["The learned potential PET-MAD, first guess at the structure, which DFT may not use (6 atoms): 8 s on 4 vCPUs (AMD EPYC).", "Our DFT code, r²SCAN single point, 11 runs: from 9 s (6 atoms, 288 k-points, light settings) to 35 s (12 atoms, 144 k-points, spin-polarised, light settings) on 4 vCPUs (AMD EPYC), summing to 3.2 min.", "Our DFT code, r²SCAN relaxation, 3 runs (6 atoms, 5 steps): from 9 s (768 k-points) to 11 s (324 k-points, spin-polarised) on 16 vCPUs (AMD EPYC), summing to 30 s.", "Our DFT code, r²SCAN single point with band energies (6 atoms, 392 k-points, bands at 196 k-points): 17 s on 4 vCPUs (AMD EPYC).", "Our DFT code, r²SCAN single point with density of states (6 atoms, 243 k-points, 1,944-point k-mesh for the density of states): 13 s on 4 vCPUs (AMD EPYC).", "Our DFT code, r²SCAN+SOC single point with density of states (6 atoms, 243 k-points, 1,944-point k-mesh for the density of states): 16 s on 16 vCPUs (AMD EPYC).", "Together these used 28 vCPU-minutes."]}}